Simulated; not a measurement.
{"series": "dissociative adsorption, as the crystal changes (reaction: GaCl₃(g) → GaCl₂* + Cl*; face: (10-10); cover of the other sites: none; site: two top atoms that face each other across a trough)", "what_changes": "the crystal", "about": "These values are gathered from the members' own records, and the series may have further members that aren't given here. A pair of members is compared in the methods that have both. The methods disagree on it if two put it in opposite orders, each by more than any stated margin, and it's otherwise too close to tell if one is within that margin. Signs are counted likewise. A percentage is null where the mean size is within the margin. Agreement between methods doesn't show that they're right.", "quantities": [{"quantity": "the adsorption energy, in eV", "methods_and_checks": ["Plane-wave PAW DFT on slabs in the DFT code, with no zero-point terms. A learned potential proposed the structures, r²SCAN+rVV10 converged them, and any other method is a single point on those. This sort of step missed our check against measurements. Against 3 measured activation energies of hydrides' and HCl's sticking on Si(001) and Ge(001), with zero-point terms added and the lowest of our mechanisms for each, r²SCAN+rVV10 was off by 0.33 eV on average (98% of their mean size), and too low in each. On the same structures the error was 0.26 eV (77%) in HSE06-D3(BJ), 0.21 eV (62%) in rev-vdW-DF2, 0.19 eV (57%) in RPBE. An apparent activation energy of sticking is only a rough measure of the saddle's energy from the gas. RPBE has no dispersion term, so can put a state that dispersion binds, as it does a large adsorbed molecule, far too high. The methods' agreement is therefore also counted without it."], "members": [{"member": "AlN, at two top atoms that face each other across a trough (bare Al and bare N)", "note": "Its own record lists a doubt.", "r²SCAN+rVV10": -3.98, "HSE06-D3(BJ)": -4.26, "rev-vdW-DF2": -3.64, "RPBE": -2.44, "ωB97M-V": -4.01}, {"member": "GaN, at two top atoms that face each other across a trough (bare Ga and bare N)", "note": "Its own record lists a doubt.", "r²SCAN+rVV10": -3.25, "HSE06-D3(BJ)": -3.47, "rev-vdW-DF2": -2.86, "RPBE": -1.78, "ωB97M-V": -3.32}, {"member": "InN, at two top atoms that face each other across a trough (bare In and bare N)", "note": "Its own record lists a doubt. In its lowest product a fragment is also bonded to a further atom of the surface, and other members may have missed such a form. Its reaction energy is for the product in which GaCl₂ goes to the N atom and Cl to the In atom, and its other values are for a path on which GaCl₂ goes to the In atom and Cl to the N atom.", "r²SCAN+rVV10": -3.61, "HSE06-D3(BJ)": -3.8, "rev-vdW-DF2": -3.12, "RPBE": -2.13}], "agreement": {"margin": 0.03, "all methods but RPBE": {"on_each_member's_sign": {"agree": 3, "disagree": 0}, "on_each_pair's_order": {"agree": 3, "disagree": 0}}, "all methods": {"on_each_member's_sign": {"agree": 3, "disagree": 0}, "on_each_pair's_order": {"agree": 3, "disagree": 0}}, "HSE06-D3(BJ) against r²SCAN+rVV10": {"on_each_member's_sign": {"agree": 3, "disagree": 0}, "on_each_pair's_order": {"agree": 3, "disagree": 0}, "mean_difference": -0.23, "mean_absolute_difference_as_percent_of_the_mean_size": 6.4, "mean_absolute_difference_in_changes_between_members_as_percent_of_their_mean_size": 12.3}, "rev-vdW-DF2 against r²SCAN+rVV10": {"on_each_member's_sign": {"agree": 3, "disagree": 0}, "on_each_pair's_order": {"agree": 3, "disagree": 0}, "mean_difference": 0.407, "mean_absolute_difference_as_percent_of_the_mean_size": 11.3, "mean_absolute_difference_in_changes_between_members_as_percent_of_their_mean_size": 20.5}, "ωB97M-V against r²SCAN+rVV10": {"on_each_member's_sign": {"agree": 2, "disagree": 0}, "on_each_pair's_order": {"agree": 1, "disagree": 0}, "mean_difference": -0.05, "mean_absolute_difference_as_percent_of_the_mean_size": 1.4, "mean_absolute_difference_in_changes_between_members_as_percent_of_their_mean_size": 5.5}, "RPBE against r²SCAN+rVV10": {"on_each_member's_sign": {"agree": 3, "disagree": 0}, "on_each_pair's_order": {"agree": 3, "disagree": 0}, "mean_difference": 1.5, "mean_absolute_difference_as_percent_of_the_mean_size": 41.4, "mean_absolute_difference_in_changes_between_members_as_percent_of_their_mean_size": 9.6}}}, {"quantity": "the reaction energy, in eV", "methods_and_checks": ["Plane-wave PAW DFT on slabs in the DFT code, with no zero-point terms. A learned potential proposed the structures, r²SCAN+rVV10 converged them, and any other method is a single point on those. This sort of step missed our check against measurements. Against 3 measured activation energies of hydrides' and HCl's sticking on Si(001) and Ge(001), with zero-point terms added and the lowest of our mechanisms for each, r²SCAN+rVV10 was off by 0.33 eV on average (98% of their mean size), and too low in each. On the same structures the error was 0.26 eV (77%) in HSE06-D3(BJ), 0.21 eV (62%) in rev-vdW-DF2, 0.19 eV (57%) in RPBE. An apparent activation energy of sticking is only a rough measure of the saddle's energy from the gas. RPBE has no dispersion term, so can put a state that dispersion binds, as it does a large adsorbed molecule, far too high. The methods' agreement is therefore also counted without it."], "members": [{"member": "AlN, at two top atoms that face each other across a trough (bare Al and bare N)", "note": "Its own record lists a doubt.", "r²SCAN+rVV10": -3.78, "HSE06-D3(BJ)": -4.07, "rev-vdW-DF2": -3.46, "RPBE": -2.36, "ωB97M-V": -3.87}, {"member": "GaN, at two top atoms that face each other across a trough (bare Ga and bare N)", "note": "Its value was withheld."}, {"member": "InN, at two top atoms that face each other across a trough (bare In and bare N)", "note": "Its own record lists a doubt. In its lowest product a fragment is also bonded to a further atom of the surface, and other members may have missed such a form. Its reaction energy is for the product in which GaCl₂ goes to the N atom and Cl to the In atom, and its other values are for a path on which GaCl₂ goes to the In atom and Cl to the N atom.", "r²SCAN+rVV10": -3.72, "HSE06-D3(BJ)": -3.79, "rev-vdW-DF2": -3.21, "RPBE": -2.18}], "agreement": {"margin": 0.03, "all methods but RPBE": {"on_each_member's_sign": {"agree": 2, "disagree": 0}, "on_each_pair's_order": {"agree": 1, "disagree": 0}}, "all methods": {"on_each_member's_sign": {"agree": 2, "disagree": 0}, "on_each_pair's_order": {"agree": 1, "disagree": 0}}, "HSE06-D3(BJ) against r²SCAN+rVV10": {"on_each_member's_sign": {"agree": 2, "disagree": 0}, "on_each_pair's_order": {"agree": 1, "disagree": 0}, "mean_difference": -0.18, "mean_absolute_difference_as_percent_of_the_mean_size": 4.8, "mean_absolute_difference_in_changes_between_members_as_percent_of_their_mean_size": 366.7}, "rev-vdW-DF2 against r²SCAN+rVV10": {"on_each_member's_sign": {"agree": 2, "disagree": 0}, "on_each_pair's_order": {"agree": 1, "disagree": 0}, "mean_difference": 0.415, "mean_absolute_difference_as_percent_of_the_mean_size": 11.1, "mean_absolute_difference_in_changes_between_members_as_percent_of_their_mean_size": 316.7}, "RPBE against r²SCAN+rVV10": {"on_each_member's_sign": {"agree": 2, "disagree": 0}, "on_each_pair's_order": {"agree": 1, "disagree": 0}, "mean_difference": 1.48, "mean_absolute_difference_as_percent_of_the_mean_size": 39.5, "mean_absolute_difference_in_changes_between_members_as_percent_of_their_mean_size": 200.0}}}]}